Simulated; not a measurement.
{"material": "amorphous Hf₅₀Al₂₅La₂₅ oxynitride with 11% N", "family": "amorphous high-κ oxides", "design": {"base": "Hf", "second": "La", "second_percent": 25, "third": "Al", "third_percent": 25, "fourth": null, "fourth_percent": 0, "nitrogen": 11}, "nominal_atomic_percent": {"Al": 9.4, "Hf": 18.81, "La": 9.4, "N": 6.86, "O": 55.53}, "method": "The learned potential PET-MAD-S 1.6 cooled 6 melts of about 101 atoms (starting temperature 4200 to 4500 K) at 92 to 99 K/ps, with its pressure corrected to DFT's, to 45% of their starting temperature, and then to 300 K in a few ps. r²SCAN+rVV10 then relaxed each glass's atoms and volume at 0 K. Springs kept the hot anions from pairing. So fast a quench leaves more disorder than a real glass has, and the composition may really crystallise or unmix. VASP then calculated the cells in r²SCAN+rVV10 at one k-point, without spin. A learned potential proposes how the ions follow a strain or a field, and directions in which it slides are pinned. That can leave one cell's modulus a fifth too high. The moduli are Voigt's averages, an upper bound. Neighbours are counted within 1.32 times the cation's usual distance to its three nearest anions, and their means are over the cations. The mean bond length averages each kind of bond's median. The formation energy is from the elements' crystals and molecules, with no correction. The electrons' responses are plain r²SCAN's. The spectrum is of independent electrons on a finer mesh, with the empty bands raised by HSE06's shift. Tauc's line is fitted where α is 30,000 to 200,000 per cm, and no gap is given where it ends well below the cells' lowest transitions. The index is at 633 nm, from ε∞ in a finite field, with that spectrum's dispersion.", "check_against_measurements": {"summary": "Against measurements on dense films and bulk glasses of oxides and oxynitrides, this method's mean error, and its root-mean-square error in a change, were: density 1% low and 5% (45 cases); Young's modulus 18% low and 21% (29 cases); index 1% high and 3% (34 cases); dielectric constant κ 3% low and 37% (76 cases); Tauc gap 13% low and 23% (31 cases, and 1 with no value). Over amorphous materials of all sorts, they were 1% high and 2% for 50 bond lengths, and 1% high and 13% for 53 coordination numbers. No formation energy or thermal conductivity was compared.", "properties": {"density": {"bar": "met", "least_change_taken_as_resolved": "12%"}, "Young's modulus": {"bar": "missed, with an error in a change of 21% (23% among films), against a bar of 11% and 64% for predicting no change", "least_change_taken_as_resolved": "26%"}, "refractive index": {"bar": "missed, with an error in a change of 4.1% among films, against a bar of 3.5% and 19% for predicting no change", "least_change_taken_as_resolved": "7%"}, "dielectric constant κ": {"bar": "missed, with an error in a change of 37% (45% among films), against a bar of 15% and 90% for predicting no change", "least_change_taken_as_resolved": "57%"}, "Tauc gap": {"bar": "missed, with an error in a change of 23%, against a bar of 9% and 39% for predicting no change", "least_change_taken_as_resolved": "26%"}, "mean bond length": {"bar": "missed, with an error in a change of 2.7% among films, against a bar of 2% and 22% for predicting no change", "least_change_taken_as_resolved": "4%"}, "mean coordination number": {"bar": "missed, with an error in a change of 13% (15% among films), against a bar of 10% and 69% for predicting no change", "least_change_taken_as_resolved": "17%"}}}, "density_g_per_cm3": {"mean": 7.395, "standard_error": 0.04, "cells": 6}, "youngs_modulus_gpa": {"mean": 125.14, "standard_error": 4.921, "cells": 6}, "refractive_index": {"mean": 2.076, "standard_error": 0.004, "cells": 4}, "static_dielectric_constant": {"mean": 20.474, "standard_error": 0.818, "cells": 4}, "tauc_gap_ev": {"mean": 4.454, "standard_error": 0.126, "cells": 4}, "mean_coordination": {"mean": 5.886, "standard_error": 0.044, "cells": 6}, "mean_bond_length_angstrom": {"mean": 2.174, "standard_error": 0.003, "cells": 6}, "formation_energy_ev_per_atom": {"mean": -3.382, "standard_error": 0.009, "cells": 6}, "neighbours": {"Al": {"N": {"number": 0.509, "median_distance_angstrom": 1.85}, "O": {"number": 3.86, "median_distance_angstrom": 1.795}}, "Hf": {"N": {"number": 0.965, "median_distance_angstrom": 2.126}, "O": {"number": 5.096, "median_distance_angstrom": 2.108}}, "La": {"N": {"number": 0.526, "median_distance_angstrom": 2.663}, "O": {"number": 6.526, "median_distance_angstrom": 2.501}}, "N": {"Al": {"number": 0.69, "median_distance_angstrom": 1.85}, "Hf": {"number": 2.619, "median_distance_angstrom": 2.126}, "La": {"number": 0.714, "median_distance_angstrom": 2.663}}, "O": {"Al": {"number": 0.655, "median_distance_angstrom": 1.795}, "Hf": {"number": 1.729, "median_distance_angstrom": 2.108}, "La": {"number": 1.107, "median_distance_angstrom": 2.501}}}, "spectrum": {"note": "Near and below the gap it includes the defect states that so fast a quench leaves.", "photon_energy_ev": [3.5, 4.0, 4.5, 5.0, 5.5, 6.0, 6.5, 7.0, 7.5], "epsilon_2": [0.0, 0.0, 0.059, 0.305, 0.968, 1.764, 2.599, 3.578, 4.33]}, "notes_on_the_results": {"remarks": ["HSE06's highest filled and lowest empty levels at Γ, which may be a defect's, lie 4.24, 4.14, 4.76, 4.53 eV apart in the cells. It puts the six levels on each side of the gap 0.98 eV further apart, on average, than r²SCAN does.", "Tauc's line is fitted to the cells' mean r²SCAN spectrum of independent electrons, raised by that much, where α is 30,000 to 200,000 cm⁻¹. α first reaches 10,000 cm⁻¹ at 4.70 eV and 100,000 cm⁻¹ at 5.50 eV.", "The cells' own indices are 2.075, 2.089, 2.069, 2.073, and those cells' mean density is 7.437 g/cm³."]}, "run_times": ["melt and quench on the learned potential PET-MAD-S 1.6, 6 runs (101 atoms): 5,602 to 10,683 s each on 4 vCPUs (AMD EPYC, Intel Xeon).", "r²SCAN+rVV10 relaxation in VASP, 6 runs (101 atoms): 325 to 2,528 s each on 16 vCPUs (AMD EPYC, Intel Xeon).", "r²SCAN response to a field in VASP, 4 runs (101 atoms): 2,029 to 5,163 s each on 16 vCPUs (AMD EPYC).", "r²SCAN+rVV10 force constants in VASP, 4 runs (101 atoms): 985 to 2,303 s each on 16 vCPUs (AMD EPYC).", "r²SCAN+rVV10 elastic constants in VASP, 6 runs (101 atoms): 1,038 to 3,242 s each on 16 vCPUs (AMD EPYC, Intel Xeon).", "HSE06 levels in VASP, 4 runs (101 atoms): 221 to 452 s each on 16 vCPUs (AMD EPYC, Intel Xeon).", "r²SCAN optical spectrum in VASP, 4 runs (101 atoms): 715 to 845 s each on 16 vCPUs (AMD EPYC, Intel Xeon)."]}